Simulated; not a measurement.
{"formula": "Ba8Sb4OF2", "space_group": "I4/mmm", "property": "infrared spectrum", "method": {"name": "r²SCAN+rVV10, from the harmonic vibrations at Γ and the Born charges, with the response to a field in r²SCAN", "program": "dft", "known_error": "In our tests of r²SCAN on 200 measured infrared and Raman lines of 41 crystals, half of the frequencies were within 1.6% and nine in ten within 7%, soft ones worst, but no intensity was compared with a measurement."}, "notes": ["By symmetry, the optical modes are 5A1g + B1g + 6Eg, seen in Raman spectra alone; 7A2u + 8Eu, seen in infrared spectra alone; and B2u, seen in neither.", "Only a few kinds of bond are examined in naming a mode's motion, so it may also stretch others.", "The lines are at their harmonic, transverse frequencies, and a negative one is imaginary. Stability away from Γ wasn't calculated. Intensities are areas, averaged over directions and for a mole of the formula as it's written. A relative one has the largest as 100, and is null where symmetry forbids the line. Brackets give the direction of the field that is absorbed. Only the main shares of the kinetic energy are given.", "The values leave out spin–orbit coupling.", "The remaining notes are on the crystal's structure and ground state.", "Without spin–orbit coupling, a narrow gap in r²SCAN+rVV10 of a compound of Sb, Te, Hg or Tl can be too wide as well as too narrow.", "With spin–orbit coupling a gap in r²SCAN+rVV10 is usually too narrow, so it needn't be nearer the real one than the gap without."], "caution": "Some of these results are doubtful; see the notes after them.", "values": {"infrared_active_lines": 15, "strongest_line_cm-1": null, "as_calculated_for_the_unstable_structure": {"strongest_line_cm-1": 229, "its_intensity_km_per_mol": 1467, "total_intensity_km_per_mol": 5438, "highest_polar_longitudinal_frequency_cm-1": 291, "lines": [{"frequency_cm-1": -88, "symmetry": "A2u (∥ c)", "relative_intensity": 29, "raman_active": false, "kinetic_energy": "O 68%, Ba 30%"}, {"frequency_cm-1": 25, "symmetry": "Eu (⊥ c)", "relative_intensity": 0, "raman_active": false, "kinetic_energy": "Ba 64%, Sb 32%"}, {"frequency_cm-1": 36, "symmetry": "Eg", "relative_intensity": null, "raman_active": true, "kinetic_energy": "Ba 74%, Sb 26%"}, {"frequency_cm-1": 44, "symmetry": "B1g", "relative_intensity": null, "raman_active": true, "kinetic_energy": "Ba 100%"}, {"frequency_cm-1": 53, "symmetry": "B2u", "relative_intensity": null, "raman_active": false, "kinetic_energy": "Ba 100%"}, {"frequency_cm-1": 54, "symmetry": "Eu (⊥ c)", "relative_intensity": 8, "raman_active": false, "kinetic_energy": "Ba 96%"}, {"frequency_cm-1": 54, "symmetry": "Eg", "relative_intensity": null, "raman_active": true, "kinetic_energy": "Ba 63%, Sb 37%"}, {"frequency_cm-1": 60, "symmetry": "A2u (∥ c)", "relative_intensity": 1, "raman_active": false, "kinetic_energy": "Ba 75%, Sb 22%"}, {"frequency_cm-1": 64, "symmetry": "Eu (⊥ c)", "relative_intensity": 0, "raman_active": false, "kinetic_energy": "Ba 98%"}, {"frequency_cm-1": 66, "symmetry": "A1g", "relative_intensity": null, "raman_active": true, "kinetic_energy": "Ba 70%, Sb 30%"}, {"frequency_cm-1": 71, "symmetry": "Eg", "relative_intensity": null, "raman_active": true, "kinetic_energy": "Sb 68%, Ba 32%"}, {"frequency_cm-1": 76, "symmetry": "Eu (⊥ c)", "relative_intensity": 56, "raman_active": false, "kinetic_energy": "Sb 68%, Ba 32%"}, {"frequency_cm-1": 80, "symmetry": "Eu (⊥ c)", "relative_intensity": 22, "raman_active": false, "kinetic_energy": "Sb 63%, Ba 36%"}, {"frequency_cm-1": 83, "symmetry": "Eg", "relative_intensity": null, "raman_active": true, "kinetic_energy": "Sb 68%, Ba 32%"}, {"frequency_cm-1": 93, "symmetry": "A1g", "relative_intensity": null, "raman_active": true, "kinetic_energy": "Ba 85%"}, {"frequency_cm-1": 100, "symmetry": "A2u (∥ c)", "relative_intensity": 0, "raman_active": false, "kinetic_energy": "Sb 50%, Ba 46%"}, {"frequency_cm-1": 103, "symmetry": "A2u (∥ c)", "relative_intensity": 35, "raman_active": false, "kinetic_energy": "Sb 62%, Ba 37%"}, {"frequency_cm-1": 104, "symmetry": "Eu (⊥ c)", "relative_intensity": 19, "raman_active": false, "kinetic_energy": "Ba 89%"}, {"frequency_cm-1": 106, "symmetry": "A1g", "relative_intensity": null, "raman_active": true, "kinetic_energy": "Sb 95%"}, {"frequency_cm-1": 107, "symmetry": "Eg", "relative_intensity": null, "raman_active": true, "kinetic_energy": "Ba 90%"}, {"frequency_cm-1": 131, "symmetry": "A2u (∥ c)", "relative_intensity": 0, "raman_active": false, "kinetic_energy": "Ba 87%"}, {"frequency_cm-1": 135, "symmetry": "A1g", "relative_intensity": null, "raman_active": true, "kinetic_energy": "Sb 60%, Ba 38%"}, {"frequency_cm-1": 151, "symmetry": "A2u (∥ c)", "relative_intensity": 7, "raman_active": false, "kinetic_energy": "Ba 53%, Sb 23%, O 23%"}, {"frequency_cm-1": 191, "symmetry": "Eu (⊥ c)", "relative_intensity": 58, "raman_active": false, "kinetic_energy": "F 93%", "motion": "stretches Ba–F"}, {"frequency_cm-1": 197, "symmetry": "Eg", "relative_intensity": null, "raman_active": true, "kinetic_energy": "F 89%", "motion": "stretches Ba–F"}, {"frequency_cm-1": 229, "symmetry": "Eu (⊥ c)", "relative_intensity": 100, "raman_active": false, "kinetic_energy": "O 89%", "motion": "stretches Ba–O"}, {"frequency_cm-1": 259, "symmetry": "A1g", "relative_intensity": null, "raman_active": true, "kinetic_energy": "F 95%", "motion": "stretches Ba–F"}, {"frequency_cm-1": 277, "symmetry": "A2u (∥ c)", "relative_intensity": 33, "raman_active": false, "kinetic_energy": "F 94%", "motion": "stretches Ba–F"}]}}, "structure": {"cell": {"a": 5.191, "c": 37.855}, "sites": [["Ba", "4c", 0, 0.5, 0], ["Ba", "4d", 0, 0.5, 0.25], ["Ba", "4e", 0, 0, 0.0841], ["Ba", "4e", 0, 0, 0.3411], ["Sb", "4e", 0, 0, 0.179], ["Sb", "4e", 0, 0, 0.4333], ["O", "2a", 0, 0, 0], ["F", "4e", 0, 0, 0.2718]], "relaxed_in": "r²SCAN+rVV10", "starting_structure": "a calculated one, made by putting other elements into a structure from the Materials Project or the Crystallography Open Database and relaxing it with the learned potential PET-OMat"}, "ground_state": {"method": "r²SCAN+rVV10", "program": "dft", "energy_above_hull_meV_per_atom": 7, "magnetic_order": "none"}, "notes_on_the_results": {"notes": ["No line or strength counts as a value, since the structure is unstable.", "The Born charges, as means over directions and each element's atoms, are 2.60 for Ba, −3.37 for Sb, −3.10 for O and −2.10 for F. A line's dipole needn't follow from the mean Born charges, since their principal values run from −3.52 to −2.27 for O.", "An imaginary frequency means that in r²SCAN+rVV10 the crystal would distort along that vibration. Moving the atoms along the vibration at 88i cm⁻¹ would lower the space group to I4mm."]}, "run_times": {"this_property": ["r²SCAN+rVV10 finite-difference Γ-point phonons with their ground state (15 atoms, 81 k-points): 90 s on 16 vCPUs (AMD EPYC).", "r²SCAN DFPT permittivity and Born charges with their ground state (15 atoms, 81 k-points, further k-points of its own for the field's response): 88 s on 16 vCPUs (AMD EPYC).", "Together these used 47 vCPU-minutes."]}}